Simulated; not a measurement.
{"formula": "Mo3Al8", "space_group": "C2/m", "property": "Seebeck coefficient against doping and temperature", "of": {"carriers": "holes"}, "method": {"name": "Boltzmann equation at a constant relaxation time, on r²SCAN's bands with spin–orbit coupling", "program": "The DFT code and BoltzTraP2 26.3.1", "known_error": "In our tests on six undoped semimetals at 300 K, it had the wrong sign in four, and missed the measured coefficients by 9 to 177 μV/K. Our only test on a doped crystal whose bands overlap by over 0.1 eV in r²SCAN was Cu₃SbSe₄, which is really a semiconductor, and there it missed measured coefficients by up to 340 μV/K."}, "notes": ["BoltzTraP2 interpolated the bands from 497 k-points that symmetry leaves distinct, and misses further points near the edges by about 1 meV.", "In an intermetallic compound of a transition metal, HSE06 can make the gap far too wide.", "Each mass is that of one parabolic band with as many holes and the same conductivity or Seebeck coefficient. Those are of the holes alone, and count the undoped crystal's own among them.", "The values without an axis are for grains of all orientations side by side. In so low a symmetry the axes are the conductivity's principal ones, which are found anew at each doping and temperature.", "While one sign of carrier conducts, the coefficient depends on how the relaxation time changes with energy, and not on its length. The second set of values has scattering in proportion to the density of states, which in doped crystals missed measurements by more, nearly always falling short, and sometimes had the wrong sign. Among undoped semimetals it had the measured sign in CoSi, NbP, NbAs and TaAs, but on r²SCAN's bands not in Fe₂VAl.", "Doping only moves the Fermi level in the static crystal's bands, which is crude at 10²¹ per cm³. Phonon drag and polarons are left out, and whether the crystal can be so doped or so heated isn't calculated."], "caution": "Some of these results are doubtful; see the notes after them.", "structure": {"cell": {"a": 9.175, "b": 3.632, "c": 10.026, "beta": 100.91}, "sites": [["Mo", "2a", 0, 0, 0], ["Mo", "4i", 0.0947, 0, 0.6595], ["Al", "4i", 0.1865, 0, 0.2777], ["Al", "4i", 0.2724, 0, 0.9098], ["Al", "4i", 0.3681, 0, 0.5417], ["Al", "4i", 0.4603, 0, 0.1795]], "relaxed_in": "r²SCAN", "starting_structure": "a calculated one from the Materials Project"}, "values": {"net_doping_per_cm3": [1e+18, 1e+19, 1e+20, 1e+21], "seebeck_coefficient_microvolt_per_K": {"300 K": [-22, -16, 32, 63], "600 K": [-44, -41, -6, 95], "900 K": [-58, -56, -39, 78]}, "seebeck_coefficient_with_scattering_by_density_of_states_microvolt_per_K": {"300 K": [-86, -88, -87, -15], "600 K": [-76, -78, -91, -72], "900 K": [-69, -70, -78, -106]}, "seebeck_coefficient_by_axis_microvolt_per_K": {"best conducting": {"300 K": [-48, -44, 39, 64], "600 K": [-67, -64, -28, 86], "900 K": [-77, -75, -62, 63]}, "second": {"300 K": [-3, 3, 8, 60], "600 K": [-31, -28, -2, 91], "900 K": [-51, -50, -34, 62]}, "third": {"300 K": [8, 14, 56, 63], "600 K": [-9, -4, 37, 117], "900 K": [-23, -21, 5, 122]}}, "conductivity_over_relaxation_time_1e18_per_ohm_m_s": {"300 K": [5.3, 5.3, 5.4, 16], "600 K": [8.9, 8.8, 8.3, 15], "900 K": [13, 13, 12, 15]}, "conductivity_over_relaxation_time_by_axis_1e18_per_ohm_m_s": {"best conducting": {"300 K": [7.5, 7.3, 6.9, 25], "600 K": [13, 12, 11, 21], "900 K": [19, 19, 17, 19]}, "second": {"300 K": [5.4, 5.4, 5.7, 12], "600 K": [9.0, 8.9, 8.6, 13], "900 K": [13, 13, 13, 14]}, "third": {"300 K": [3.1, 3.2, 3.7, 12], "600 K": [5.0, 5.0, 5.0, 11], "900 K": [7.6, 7.6, 7.4, 12]}}, "undoped_seebeck_coefficient_microvolt_per_K": {"300 K": -23, "600 K": -44, "900 K": -58}, "undoped_seebeck_coefficient_with_scattering_by_density_of_states_microvolt_per_K": {"300 K": -85, "600 K": -76, "900 K": -69}, "undoped_seebeck_coefficient_by_axis_microvolt_per_K": {"best conducting": {"300 K": -49, "600 K": -67, "900 K": -77}, "second": {"300 K": -4, "600 K": -31, "900 K": -52}, "third": {"300 K": 7, "600 K": -9, "900 K": -24}}, "undoped_conductivity_over_relaxation_time_1e18_per_ohm_m_s": {"300 K": 5.3, "600 K": 8.9, "900 K": 13}, "undoped_conductivity_over_relaxation_time_by_axis_1e18_per_ohm_m_s": {"best conducting": {"300 K": 7.5, "600 K": 13, "900 K": 19}, "second": {"300 K": 5.4, "600 K": 9.0, "900 K": 13}, "third": {"300 K": 3.1, "600 K": 5.0, "900 K": 7.6}}, "undoped_carriers_of_each_sign_per_cm3": {"300 K": 4.8e+19, "600 K": 1e+20, "900 K": 1.9e+20}, "fermi_level_below_the_valence_band_top_eV": {"300 K": [0.01, 0.01, 0.04, 0.17], "600 K": [-0.02, -0.02, 0.01, 0.14], "900 K": [-0.06, -0.06, -0.03, 0.1]}, "conductivity_mass_in_electron_masses": {"300 K": [1.1, 1.1, 1.1, 1.7], "600 K": [1.5, 1.5, 1.5, 2.0], "900 K": [2.0, 2.0, 2.1, 2.5]}, "seebeck_mass_in_electron_masses": {"300 K": [1.5, 1.5, 1.6, 2.2], "600 K": [1.9, 1.9, 1.9, 2.2], "900 K": [2.1, 2.1, 2.1, 2.2]}, "highest_power_factor_over_relaxation_time_1e10_W_per_m_K2_s": {"300 K": 6.4, "600 K": 14, "900 K": 9.0}, "doping_at_that_power_factor_per_cm3": {"300 K": 1e+21, "600 K": 1e+21, "900 K": 1e+21}, "seebeck_coefficient_at_that_power_factor_microvolt_per_K": {"300 K": 63, "600 K": 95, "900 K": 78}, "overlap_of_these_bands_eV": 0.12}, "ground_state": {"method": "r²SCAN", "program": "dft", "energy_above_hull_meV_per_atom": 0, "magnetic_order": "none"}, "notes_on_the_results": {"notes": ["The undoped crystal's own electrons and holes change the coefficient by 10 μV/K or more up to 10²⁰ per cm³ at 300 K, up to 10²¹ at 600 K and up to 10²¹ at 900 K, and the second set's often at heavier doping and lower temperature too. Those values, of which some even have their sign reversed, hang on the overlap, and on giving electrons and holes the same relaxation time. HSE06 gives these bands a gap of 0.18 eV.", "The bands have an overlap of 0.12 eV, against an overlap of 0.12 eV without spin–orbit coupling. A narrow gap or an overlap can change much with the method, and these results with it.", "Within 0.3 eV of their top, the valence bands have maxima at a point near k = (0, 0.44, 0) (2 valleys), at the zone-boundary point k = (1, 0, 0) (one valley, 0.22 eV lower) and at Γ (one valley, 0.30 eV lower). Here k is in the reciprocal axes of the conventional cell. Valleys with a barrier of under 15 meV between them count as one.", "If the real crystal has a gap, even HSE06 may leave it too narrow or closed, since the structure was relaxed without one, which can move the bonds that set it.", "The undoped values hang on the overlap, and the coefficient above all on the assumption that electrons and holes have the same relaxation time.", "The highest power factor is sought among the dopings of 10¹⁷ to 10²¹ per cm³ that give the coefficient the carriers' own sign, and leave the Fermi level within 0.5 eV of the overlap. At 300, 600 and 900 K it is still rising at one of those limits. At 300, 600 and 900 K its coefficient is under 100 μV/K in size, so the carriers' own conduction of heat would leave a poor thermoelectric.", "The remaining notes are on the crystal's structure and ground state.", "The ground state's bands, in r²SCAN, touch or overlap only slightly, and that functional can close a real gap."]}, "run_times": {"this_property": ["r²SCAN+SOC single point with band energies, 4 runs (11 atoms, 400 k-points): from 43 s (bands at 69 k-points) to 2.0 min (bands at 122 k-points) on 16 vCPUs, summing to 5.9 min.", "BoltzTraP2, band interpolation and Boltzmann transport (11 atoms, 11 bands, 497 irreducible k-points): 51 s on 4 vCPUs (AMD EPYC).", "BoltzTraP2, band interpolation and search for valleys (11 atoms, 11 bands, 497 irreducible k-points): 31 s on 4 vCPUs (AMD EPYC).", "Together these used 99 vCPU-minutes."]}}